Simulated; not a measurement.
{"material": "amorphous SiO₂/largely crystalline HfO₂ with an oxide layer of Gd, at 10.9×10¹⁴ cations/cm²", "family": "thinner and thicker dipole layers between amorphous silica and largely crystalline hafnia", "design": {"dopant": "Gd", "codopant": null, "share": 50, "cations": 12}, "added_cations_1e14_per_cm2": {"Gd": 10.88}, "method": "Learned potentials made this structure. NEP89 quenched the two films, and PET-MAD relaxed them, and then, with every mass set to 25 u, melted the middle of the stack at 5000 K, held it at 3200 K for 4.5 ps, cooled it to 1400 K in 9 ps and then to 100 K, and relaxed it. r²SCAN in VASP at 420 eV (PAW, Γ point, dipole correction) then relaxed it for up to 12 steps, towards 0.12 eV/Å. Atoms tagged 0 stayed where the potentials put them, and those tagged 2 moved as one body. A threshold shift is the vacuum step of a blank, which is the same stack with a layer of HfO₂, less this stack's. The learned potential is poor for open 4f shells, so it melted Y in place of Gd, and only the DFT relaxation tells the two apart. There Gd is trivalent, with its 4f electrons held in the core, so their levels are left out of the gap. Our DFT code has no PAW file of Eu, Gd or Yb with 4f in the core, so VASP calculated these cells. The undoped ones are our DFT code's. The blank's layer has as many cations as this one. What HSE06 adds to the blank is taken from a blank with eight. No cell was tested for whether bonds still join the silica to the hafnia.", "check_against_measurements": "At this dose the method failed its check. With La, Al and Y, mean shifts from the blank were 0.37 V off, where predicting no shift gives 0.29, though the three came out in the measured order. From the stack with no layer, which wasn't the check's zero, they were 0.20 V off. The measured values were interpolated or scaled from other doses, and the other elements and quantities are unchecked at this one. Measured with Gd alone, in other stacks: about −0.35 V from a cap of unknown dose, though +0.11 V without the gate's silicon overlayer (Caraveo-Frescas et al., Applied Physics Letters, 2012).", "limits": "There is no silicon channel, gate metal or fixed charge, and the layer was put at the interface by hand. The potentials have no explicit long-range electrostatics. PET-MAD's energies favour large dipoles more than r²SCAN's do, so it probably exaggerates differences between layers. The slab's free faces can set its gap. The melt's height is fixed by an assumed volume for each oxide, which the added thickness mostly repeats.", "note": "This is one small glass. Its step scatters from glass to glass by 0.6 to 1.2 V, depending on the layer, so only the mean of many is a prediction. A state's shares are of its weight inside VASP's PAW spheres, and another division would give other shares.", "zero_of_the_shifts": "The blank only adds HfO₂ to HfO₂, which should shift nothing, yet its vacuum step lies 0.41 ± 0.05 V from that of the stack with no layer, for an unknown cause. So the zero of these shifts is unsure by about that much, and those from the blank were mostly more negative than the measured ones.", "threshold_shift_of_all_cells_V": {"mean": -0.701, "standard_error": 0.078, "cells": 128, "mean_from_the_stack_with_no_layer": -0.291}, "r2SCAN": {"vacuum_step_hafnia_less_silica_eV": 0.665, "slab_gap_eV": 3.107, "highest_filled_state_shares": {"O": 0.88, "Si": 0.0, "Hf": 0.11, "Gd": 0.0}, "lowest_empty_state_shares": {"O": 0.52, "Si": 0.43, "Hf": 0.0, "Gd": 0.05}, "threshold_shift_V": -2.215, "largest_force_left_eV_per_angstrom": 0.975, "dopants": {"Gd": {"effective_coordination_number": 5.01, "oxygen_bond_angstrom": 2.286, "share_of_its_oxygens_on_Si": 0.49, "share_of_its_oxygens_on_Hf": 0.37}}, "Si_O_Si_bridges": 39, "oxygens_on_one_Si": 17, "O_O_bonds": 0}, "structure_from_the_learned_potentials": {"cell_angstrom": [10.5, 10.5, 31.0], "elements": "O Si Si O O O Si O O O O Si O Si Si O Si Si O O O Si Si O O O O O O O O O Si O O O Si Si O O O Si O O O O Si O Si O Si O O O O Si O O Si Si O O Si Si O O Si O Si O O O Hf O O Hf O O Hf O O O Hf Hf Hf O O Hf O O Hf O O Hf O O O Hf O O O O O O Hf Hf O O O O O O O O O O O Hf Hf O O O O O O Hf Hf O O Hf O O Hf Hf Hf O O O O Hf O Hf Hf Hf O O O Gd O Gd Gd Gd O O Gd O Gd O O O O Gd O O Gd Gd O O Gd Gd O O Gd O", "tags": "110111100111101011111011101101111001010000000011000001100111110010010000122122112221122122111222111111122111211212221221112122122211222221111221111111111111111111111111111111", "positions_angstrom": [[1.631, 2.355, 9.482], [1.905, 8.539, 9.617], [0.545, 3.571, 9.02], [8.568, 8.487, 14.445], [10.201, 4.283, 10.211], [8.702, 4.828, 12.305], [4.858, 4.529, 14.952], [4.433, 6.752, 5.433], [5.133, 9.379, 5.929], [8.603, 9.057, 10.413], [4.829, 5.425, 9.716], [9.554, 7.853, 10.865], [7.023, 0.488, 18.147], [8.955, 9.348, 7.07], [5.707, 8.69, 12.108], [5.259, 4.156, 5.489], [1.346, 9.556, 14.137], [8.009, 10.104, 17.192], [2.509, 1.565, 11.813], [4.324, 1.345, 9.977], [9.488, 7.278, 12.308], [8.358, 6.497, 8.323], [2.672, 1.214, 10.29], [9.54, 10.452, 17.781], [8.601, 0.463, 13.254], [4.256, 7.725, 7.87], [6.457, 7.254, 11.879], [0.603, 8.063, 10.473], [6.817, 6.023, 8.247], [4.267, 8.122, 12.659], [4.344, 8.335, 17.079], [0.483, 9.734, 15.507], [5.617, 0.352, 9.703], [9.848, 2.943, 8.046], [9.446, 10.3, 8.284], [0.614, 10.241, 12.85], [4.066, 5.213, 5.867], [10.006, 0.894, 12.549], [5.896, 3.523, 7.899], [5.955, 1.586, 5.974], [10.474, 4.151, 5.756], [6.244, 3.152, 6.353], [1.408, 8.662, 8.107], [2.59, 8.597, 5.866], [10.284, 9.016, 6.144], [8.441, 7.936, 7.643], [8.73, 4.801, 10.748], [9.699, 0.89, 10.885], [6.064, 0.06, 6.587], [7.864, 3.404, 6.167], [1.165, 8.214, 6.573], [2.559, 4.74, 5.419], [1.379, 4.453, 7.922], [7.248, 0.749, 9.793], [3.779, 5.774, 14.658], [1.242, 4.994, 6.371], [0.971, 6.608, 6.402], [2.826, 7.095, 9.71], [7.817, 9.872, 14.176], [8.756, 0.086, 9.815], [5.503, 9.578, 10.725], [7.337, 4.3, 10.02], [9.262, 3.897, 6.831], [3.867, 6.323, 8.66], [2.381, 10.057, 9.992], [5.434, 0.229, 8.087], [4.122, 8.143, 6.272], [8.884, 6.473, 9.92], [6.134, 4.733, 8.96], [9.126, 5.378, 7.473], [7.634, 10.082, 6.43], [3.843, 5.244, 7.466], [2.61, 7.76, 17.922], [5.503, 7.691, 23.764], [5.501, 10.414, 23.57], [0.092, 9.456, 19.21], [9.002, 7.691, 23.762], [7.254, 5.205, 25.525], [0.34, 6.087, 19.635], [3.758, 6.91, 21.937], [9.005, 10.414, 23.571], [0.252, 2.764, 25.575], [9.002, 3.912, 25.152], [8.807, 3.329, 21.579], [7.46, 0.61, 20.21], [3.751, 5.205, 25.526], [9.0, 2.44, 23.762], [3.808, 5.501, 20.156], [3.751, 8.013, 25.577], [7.252, 2.763, 25.581], [8.824, 8.367, 21.636], [1.44, 9.982, 20.699], [7.299, 7.064, 21.993], [9.004, 9.161, 25.154], [0.253, 8.013, 25.577], [0.253, 10.456, 25.528], [0.191, 2.445, 22.041], [2.024, 3.069, 21.512], [7.27, 1.62, 21.973], [3.319, 5.821, 18.166], [1.824, 4.84, 20.443], [3.85, 4.128, 21.737], [3.863, 1.388, 17.896], [0.251, 5.206, 25.526], [2.003, 3.911, 25.152], [5.464, 2.983, 21.414], [3.559, 1.591, 21.8], [1.918, 2.08, 19.775], [7.252, 10.454, 25.528], [1.967, 7.083, 16.181], [0.465, 7.805, 18.077], [9.004, 5.165, 23.568], [0.446, 5.094, 17.906], [2.003, 10.414, 23.571], [5.503, 5.165, 23.569], [5.503, 2.44, 23.765], [6.946, 9.327, 20.988], [5.503, 3.912, 25.152], [7.252, 6.576, 24.052], [5.086, 3.982, 19.529], [9.265, 10.136, 20.62], [8.599, 3.24, 16.882], [2.003, 2.44, 23.763], [9.438, 7.676, 19.901], [3.752, 2.764, 25.578], [3.752, 1.325, 24.054], [3.308, 0.621, 19.846], [7.253, 8.013, 25.579], [2.001, 5.165, 23.569], [2.002, 9.161, 25.153], [8.604, 2.263, 19.859], [2.121, 7.35, 19.949], [0.251, 6.575, 24.051], [5.503, 9.162, 25.154], [0.251, 1.325, 24.052], [2.002, 7.692, 23.761], [3.752, 10.455, 25.529], [5.49, 1.435, 20.007], [0.294, 7.5, 22.008], [2.187, 8.427, 21.665], [1.102, 4.481, 14.562], [7.251, 1.326, 24.054], [3.752, 6.576, 24.051], [5.513, 7.992, 21.375], [5.508, 4.503, 16.452], [6.43, 9.573, 13.301], [7.637, 0.086, 15.648], [4.434, 5.907, 12.288], [5.323, 6.943, 19.726], [3.876, 7.994, 14.907], [6.063, 7.038, 17.303], [2.172, 0.781, 16.569], [2.471, 4.988, 12.2], [6.044, 7.179, 15.204], [2.241, 3.07, 13.263], [9.657, 4.634, 20.305], [10.062, 3.07, 18.369], [0.985, 2.63, 16.573], [3.776, 3.262, 14.924], [2.088, 9.884, 18.294], [7.02, 4.142, 21.592], [7.643, 6.524, 13.725], [9.436, 5.901, 14.907], [3.971, 9.359, 20.916], [9.681, 3.56, 15.093], [10.058, 7.762, 16.046], [7.878, 8.47, 17.285], [2.793, 10.161, 14.658], [2.196, 4.77, 16.462], [5.676, 2.578, 17.94], [1.567, 7.978, 13.777], [5.83, 4.72, 13.632], [0.722, 6.1, 13.164], [10.482, 2.292, 13.222]]}, "structure_after_r2SCAN": {"cell_angstrom": [10.5, 10.5, 31.0], "elements": "O Si Si O O O Si O O O O Si O Si Si O Si Si O O O Si Si O O O O O O O O O Si O O O Si Si O O O Si O O O O Si O Si O Si O O O O Si O O Si Si O O Si Si O O Si O Si O O O Hf O O Hf O O Hf O O O Hf Hf Hf O O Hf O O Hf O O Hf O O O Hf O O O O O O Hf Hf O O O O O O O O O O O Hf Hf O O O O O O Hf Hf O O Hf O O Hf Hf Hf O O O O Hf O Hf Hf Hf O O O Gd O Gd Gd Gd O O Gd O Gd O O O O Gd O O Gd Gd O O Gd Gd O O Gd O", "tags": "110111100111101011111011101101111001010000000011000001100111110010010000122122112221122122111222111111122111211212221221112122122211222221111221111111111111111111111111111111", "positions_angstrom": [[1.626, 2.379, 9.481], [1.89, 8.562, 9.631], [0.545, 3.571, 9.02], [8.07, 8.638, 14.114], [10.156, 4.268, 10.211], [8.42, 4.736, 12.311], [4.311, 5.08, 14.983], [4.433, 6.752, 5.433], [5.133, 9.379, 5.929], [8.622, 9.087, 10.437], [4.81, 5.407, 9.703], [9.56, 7.855, 10.9], [6.25, 0.808, 17.76], [8.955, 9.348, 7.07], [5.458, 8.739, 11.86], [5.259, 4.156, 5.489], [0.962, 9.791, 14.017], [7.369, 10.475, 16.906], [2.454, 1.593, 11.832], [4.281, 1.415, 9.965], [9.472, 7.216, 12.32], [8.358, 6.497, 8.323], [2.634, 1.247, 10.313], [8.888, 10.934, 17.469], [8.172, 0.632, 12.961], [4.256, 7.725, 7.87], [6.264, 7.352, 11.692], [0.598, 8.052, 10.456], [6.817, 6.023, 8.247], [3.978, 8.228, 12.286], [3.519, 8.515, 16.802], [-0.003, 9.71, 15.334], [5.562, 0.431, 9.664], [9.848, 2.943, 8.046], [9.446, 10.3, 8.284], [0.153, 10.254, 12.689], [4.066, 5.213, 5.867], [9.66, 0.997, 12.392], [5.896, 3.523, 7.899], [5.955, 1.586, 5.974], [10.474, 4.151, 5.756], [6.244, 3.152, 6.353], [1.408, 8.662, 8.107], [2.59, 8.597, 5.866], [10.284, 9.016, 6.144], [8.441, 7.936, 7.643], [8.696, 4.786, 10.775], [9.56, 1.055, 10.732], [6.064, 0.06, 6.587], [7.864, 3.404, 6.167], [1.165, 8.214, 6.573], [2.559, 4.74, 5.419], [1.379, 4.453, 7.922], [7.19, 0.758, 9.767], [3.293, 6.301, 14.43], [1.242, 4.994, 6.371], [0.971, 6.608, 6.402], [2.84, 7.097, 9.719], [7.364, 10.051, 13.884], [8.694, 0.092, 9.768], [5.38, 9.558, 10.47], [7.343, 4.28, 9.97], [9.262, 3.897, 6.831], [3.867, 6.323, 8.66], [2.352, 10.092, 9.985], [5.434, 0.229, 8.087], [4.122, 8.143, 6.272], [8.872, 6.486, 9.923], [6.134, 4.733, 8.96], [9.126, 5.378, 7.473], [7.634, 10.082, 6.43], [3.843, 5.244, 7.466], [1.745, 7.902, 17.586], [4.51, 7.936, 23.417], [4.508, 10.659, 23.223], [-0.833, 9.729, 18.947], [8.009, 7.935, 23.415], [6.261, 5.449, 25.178], [-0.608, 6.347, 19.486], [2.814, 7.128, 21.637], [8.012, 10.658, 23.224], [-0.742, 3.008, 25.228], [8.009, 4.156, 24.805], [7.796, 3.607, 21.291], [6.482, 0.878, 19.877], [2.758, 5.45, 25.178], [8.007, 2.684, 23.415], [2.848, 5.743, 19.943], [2.758, 8.258, 25.23], [6.259, 3.008, 25.234], [7.817, 8.652, 21.3], [0.346, 10.091, 20.506], [6.333, 7.341, 21.666], [8.01, 9.405, 24.807], [-0.74, 8.257, 25.23], [-0.74, 10.7, 25.181], [-0.803, 2.672, 21.675], [1.05, 3.249, 21.177], [6.268, 1.84, 21.643], [2.481, 6.06, 17.927], [0.882, 5.007, 20.125], [2.868, 4.334, 21.457], [2.947, 1.714, 17.605], [-0.742, 5.45, 25.178], [1.01, 4.155, 24.805], [4.482, 3.198, 21.112], [2.632, 1.812, 21.492], [1.012, 2.209, 19.479], [6.259, 10.698, 25.181], [1.003, 7.032, 15.915], [-0.334, 8.07, 17.912], [8.011, 5.409, 23.221], [-0.54, 5.348, 17.743], [1.01, 10.658, 23.224], [4.51, 5.41, 23.222], [4.51, 2.684, 23.418], [5.968, 9.579, 20.652], [4.51, 4.156, 24.805], [6.259, 6.82, 23.705], [4.104, 4.189, 19.259], [8.25, 10.413, 20.237], [7.696, 3.514, 16.416], [1.01, 2.684, 23.416], [8.474, 7.962, 19.6], [2.759, 3.008, 25.231], [2.759, 1.569, 23.706], [2.486, 0.852, 19.549], [6.26, 8.257, 25.232], [1.008, 5.409, 23.222], [1.009, 9.405, 24.806], [7.47, 2.62, 19.54], [1.298, 7.487, 19.656], [-0.742, 6.82, 23.704], [4.51, 9.406, 24.807], [-0.742, 1.569, 23.705], [1.009, 7.936, 23.414], [2.759, 10.699, 25.182], [4.525, 1.632, 19.656], [-0.649, 7.536, 21.615], [1.236, 8.594, 21.343], [0.627, 4.486, 14.471], [6.258, 1.57, 23.707], [2.759, 6.82, 23.704], [4.548, 8.264, 21.133], [4.949, 5.179, 16.47], [5.947, 9.762, 13.059], [7.121, 0.308, 15.31], [4.048, 6.002, 12.106], [4.397, 7.184, 19.512], [3.76, 8.586, 14.576], [5.352, 7.357, 17.285], [1.163, 0.964, 16.49], [2.145, 5.014, 12.23], [5.65, 7.508, 15.08], [1.93, 3.079, 13.331], [8.653, 4.94, 20.092], [8.98, 3.301, 18.043], [0.046, 2.851, 16.45], [3.333, 3.746, 15.129], [1.318, 10.053, 18.169], [6.01, 4.378, 21.354], [7.182, 6.587, 13.602], [8.867, 5.959, 14.83], [2.985, 9.588, 20.658], [9.034, 3.71, 14.7], [9.266, 7.832, 15.907], [7.309, 8.849, 17.114], [2.178, 10.782, 14.523], [1.295, 4.784, 16.534], [4.78, 2.925, 17.578], [1.576, 8.375, 13.663], [5.327, 5.006, 13.666], [0.747, 6.363, 13.475], [10.2, 2.333, 13.083]]}, "run_times": ["melt and quench of 2 cells with the learned potential PET-MAD, 64 runs (174 atoms): 2,160 to 6,438 s each on 4 vCPUs (AMD EPYC, Intel Xeon).", "r²SCAN relaxation in VASP, 128 runs (174 atoms): 1,332 to 7,507 s each on 16 vCPUs (AMD EPYC, Intel Xeon).", "HSE06 single point in VASP, 4 runs (174 atoms): 1,498 to 1,744 s each on 16 vCPUs (AMD EPYC)."]}